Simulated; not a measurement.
{"formula": "FrPrTe2", "space_group": "R-3m", "property": "band gap", "method": {"name": "HSE06, without phonons or spin–orbit coupling, but for the values that name the coupling", "program": "our DFT code", "known_error": "In our tests on six semiconductors with 4f electrons in the core, HSE06's gap was narrower than the measured one, mostly an edge of absorption, by 0.35 eV on average and by up to 0.6."}, "notes": ["Real 4f levels can lie within the gap, and absorb light below it.", "Coordinates of k are in the reciprocal axes of the conventional cell.", "The remaining notes are on the crystal's structure and ground state.", "Nearly all the compounds of Fr from which the hull is built are copies of like elements' compounds, so a missing competing phase is likelier than usual.", "Pr is calculated as trivalent, with its 4f electrons held in the core, so their moment and levels are left out. Its PAW file is pslibrary's, regenerated with an added f projector that was set by agreement with VASP.", "The ground state's values with spin–orbit coupling are our DFT code's without it, plus the changes that VASP finds in r²SCAN, since our DFT code can't add it with our PAW files that hold 4f electrons in the core."], "caution": "The crystal's structure or ground state is in some doubt; see the notes after the results.", "values": {"band_gap_eV": 1.89, "gap_type": "indirect", "valence_top_at": "Γ", "conduction_bottom_at": "zone-boundary point k = (0, 0.5, 1)", "least_direct_gap_eV": 2.58, "least_direct_gap_at": "zone-boundary point k = (0, 0.5, 1)", "band_gap_with_spin_orbit_eV": 1.6, "least_direct_gap_with_spin_orbit_eV": 2.29}, "structure": {"cell": {"a": 4.662, "c": 27.198}, "sites": [["Fr", "3a", 0, 0, 0], ["Pr", "3b", 0, 0, 0.5], ["Te", "6c", 0, 0, 0.2315]], "relaxed_in": "r²SCAN+rVV10", "starting_structure": "a guess, made by putting other elements into another crystal's structure, with its cell estimated from like compounds, by learned potentials and a fit to DFT's volumes"}, "ground_state": {"method": "r²SCAN+rVV10", "program": "our DFT code", "energy_above_hull_meV_per_atom": 0, "band_gap_eV": 1.52, "band_gap_with_spin_orbit_eV": 1.23, "magnetic_order_without_4f_moments": "none"}, "notes_on_the_results": {"notes": ["The gap with spin–orbit coupling is HSE06's, less the 0.29 eV that the coupling takes from the gap in VASP's r²SCAN on this structure. That is only an estimate, and may be too wide, since VASP's band edges weren't searched for. The least direct gap with it is estimated in the same way. The coupling can't be added in our DFT code, since our PAW files with 4f electrons in the core are only scalar-relativistic.", "The remaining notes are on the crystal's structure and ground state.", "The ground state's band edges weren't searched for again with spin–orbit coupling, so its gap with that may be too wide."]}, "run_times": {"this_property": ["Our DFT code, HSE06 single point with band energies (4 atoms, 50 k-points, bands at 2 k-points): 61 s on 16 vCPUs (Intel Xeon)."]}}